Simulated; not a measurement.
{"formula": "Sr3Au2Zn4", "space_group": "C2/m", "property": "orbital make-up of the electronic states", "method": {"name": "r²SCAN, with Löwdin's projections of the states", "program": "our DFT code", "known_error": "In our tests on 61 crystals, our DFT code and VASP agreed within 0.05 eV on a centre and 1 point on a share nine times in ten, but another choice of orbitals often changes a share by 10 to 60% of itself, and typically moves a centre by 0.1 eV, or by 0.3 for an early metal's d and 0.7 for a metal's p."}, "notes": ["Our DFT code projects the states on free atoms' orbitals, made orthogonal by Löwdin's method, and our own script averages over energy, so counts and shares are approximate.", "A shell's centre is the mean energy of the middle 80% of its filled states, over all its element's atoms, and its marks are the means around their 10% and 90% points. Its count includes its share of the bonds, so a formally empty shell has one too.", "In our tests against measurement (in arXiv:1505.05245 and arXiv:2007.11150), r²SCAN put the d states of Zn and Cd 1.6 to 3.2 eV too high.", "Energies are from the Fermi level, and states are counted down to −12 eV, or −17 for Zn 3d. A shell may have gaps between its marks, so its centre is a mean and needn't be a level. Weight in a distant band can pull a mark far out, and the centre too.", "Densities of states are of both spins, and are converged to about 5%, except beside narrow peaks and in dips. Those at the Fermi level are averaged over about 0.1 eV, so beside a steep edge they take in its tail.", "The empty d shell of Sr is projected on for the shares, and not for the counts.", "The d shell of Sr is wide enough to take in part of the neighbours' states, so its weight at the Fermi level can be too high.", "These states are calculated without spin–orbit coupling, which would split Au 5d."], "caution": "Some of these results are doubtful; see the notes after them.", "values": {"filled_shells": {"Au 5d": {"electrons_per_atom": 9.8, "centre_eV": -4.74, "lower_mark_eV": -5.7, "upper_mark_eV": -4.3}, "Zn 3d": {"electrons_per_atom": 10.0, "centre_eV": -7.48, "lower_mark_eV": -7.8, "upper_mark_eV": -7.1}}, "states_at_the_fermi_level_per_eV_per_atom": 0.6, "mean_states_per_eV_per_atom_in_ranges_from_the_fermi_level": {"−1.5 to 0 eV": 0.39, "−0.3 to 0 eV": 0.51, "0 to 0.3 eV": 0.61, "0 to 1.5 eV": 0.61}, "shares_at_the_fermi_level_percent": {"Sr 4d": 44, "Au 5d": 2, "the rest": 54}, "states_at_the_fermi_level_per_eV_per_atom_of_its_element": {"Sr 4d": 0.8, "Au 5d": 0.048, "Zn 3d": 0.005}}, "structure": {"cell": {"a": 11.638, "b": 4.488, "c": 8.904, "beta": 104.36}, "sites": [["Sr", "2a", 0, 0, 0], ["Sr", "4i", 0.3297, 0, 0.3369], ["Au", "4i", 0.39, 0, 0.7254], ["Zn", "4i", 0.0499, 0, 0.3863], ["Zn", "4i", 0.2749, 0, 0.9457]], "relaxed_in": "r²SCAN", "starting_structure": "a calculated one from the Alexandria database"}, "ground_state": {"method": "r²SCAN", "program": "our DFT code", "energy_above_hull_meV_per_atom": 16, "magnetic_order": "none"}, "notes_on_the_results": {"notes": ["Within 1.5 eV of the Fermi level the density of states, per eV and atom and averaged over about 0.1 eV, is highest (0.66) at +0.35 eV. Within 1.5 eV of the Fermi level it is lowest (0.22) at −1.35 eV.", "The rest of the states lies in shells that aren't named, such as most elements' outer s, or in no orbital, as between the atoms. At the Fermi level it is so large that the named shells are a poor description. Most metals' empty p shells aren't projected on, so their neighbours' counts and shares take in part of that weight."]}, "run_times": {"this_property": ["Our DFT code, r²SCAN single point with density of states, 2 runs (9 atoms, 324 k-points, 2,048-point k-mesh for the density of states): 40 to 51 s each on 16 vCPUs (AMD EPYC).", "Of these, the runs added for the analysis of the shells (methods run: r²SCAN) used 11 vCPU-minutes.", "Of these, the runs added for the analysis of the Fermi level (methods run: r²SCAN) used 14 vCPU-minutes.", "A calculation may also rest on runs that weren't added for it."]}}